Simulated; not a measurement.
{"formula": "CsK2ScCl6", "space_group": "R3", "property": "Bader charges", "method": {"name": "r²SCAN+rVV10, with Bader's analysis of the density", "program": "our DFT code", "known_error": "In our tests on over 100 crystals, our DFT code's and VASP's mean charges of an element differed by 0.01 e in the median, and by about 0.3 e at most, in perchlorates, where our DFT code's match a calculation with all the electrons."}, "notes": ["A Bader charge is not an oxidation state: in a salt it's usually smaller, and in an alloy it also counts how the atoms share the space.", "Our own script averages the atoms' charges, and gives any maximum of the density on a bond between two like atoms of a non-metal or metalloid to those atoms.", "The remaining notes are on the crystal's structure and ground state.", "The gap of a halide in r²SCAN+rVV10 is typically 25 to 35% too narrow, by our tests."], "values": {"mean_charges_e": {"Cs": 0.87, "K": 0.87, "Sc": 2.04, "Cl": -0.77}, "mean_basin_volumes_Å3": {"Cs": 38.8, "K": 21.7, "Sc": 9.7, "Cl": 36.1}}, "structure": {"cell": {"a": 7.633, "c": 19.649}, "sites": [["Cs", "3a", 0, 0, 0], ["K", "3a", 0, 0, 0.2017], ["K", "3a", 0, 0, 0.7224], ["Sc", "3a", 0, 0, 0.5174], ["Cl", "9b", 0.0676, 0.3844, 0.1143], ["Cl", "9b", 0.0859, 0.6878, 0.2627]], "relaxed_in": "r²SCAN+rVV10", "starting_structure": "a calculated one from the Alexandria database"}, "ground_state": {"method": "r²SCAN+rVV10", "program": "our DFT code", "energy_above_hull_meV_per_atom": 69, "magnetic_order": "none"}, "notes_on_the_results": {"notes": ["The basins leave out 7% of the cell, where the density is under 0.001 electrons per bohr³."]}, "run_times": {"this_property": ["Our DFT code, r²SCAN+rVV10 single point with Bader charges (10 atoms, 5×5×5 k-mesh): 24 s on 4 vCPUs (AMD EPYC)."]}}